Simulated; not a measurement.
{"formula": "Ta3Sb(PO4)6", "space_group": "R3", "property": "band gap", "method": {"name": "HSE06, without phonons or spin–orbit coupling, but for the values that name the coupling", "program": "dft", "known_error": "In our tests on 25 oxides of early transition metals to which it gave 2 to 4 eV, HSE06 missed the measured gap, mostly an edge of absorption, by 0.4 eV on average, and was usually too wide."}, "notes": ["The change that spin–orbit coupling makes to the gap is from HSE06 made self-consistent with it.", "Coordinates of k are in the reciprocal axes of the conventional cell."], "structure": {"cell": {"a": 8.726, "c": 22.379}, "sites": [["Ta", "3a", 0, 0, 0], ["Ta", "3a", 0, 0, 0.2175], ["Ta", "3a", 0, 0, 0.4986], ["Sb", "3a", 0, 0, 0.7191], ["P", "9b", 0.0006, 0.7153, 0.6074], ["P", "9b", 0.0235, 0.2802, 0.1077], ["O", "9b", 0.0204, 0.8249, 0.5507], ["O", "9b", 0.0458, 0.1951, 0.1646], ["O", "9b", 0.0753, 0.2074, 0.0529], ["O", "9b", 0.075, 0.494, 0.4365], ["O", "9b", 0.1501, 0.6848, 0.9294], ["O", "9b", 0.164, 0.4785, 0.1138], ["O", "9b", 0.1738, 0.7316, 0.3259], ["O", "9b", 0.1825, 0.729, 0.619]], "relaxed_in": "r²SCAN", "starting_structure": "a calculated one from the Materials Project"}, "values": {"band_gap_eV": 3.58, "gap_type": "direct", "valence_top_at": "zone-boundary point k = (0, 0, 1.5)", "conduction_bottom_at": "zone-boundary point k = (0, 0, 1.5)", "least_direct_gap_eV": 3.58, "band_gap_with_spin_orbit_eV": 3.51, "least_direct_gap_with_spin_orbit_eV": 3.51}, "ground_state": {"method": "r²SCAN", "program": "dft", "energy_above_hull_meV_per_atom": 0, "band_gap_eV": 2.71, "band_gap_with_spin_orbit_eV": 2.63, "magnetic_order": "none"}, "run_times": {"this_property": ["HSE06 single point with band energies (34 atoms, 25 k-points, bands at 4 k-points): 86 s on 16 vCPUs (AMD EPYC).", "HSE06 single point (34 atoms, 2×2×2 k-mesh): 22 s on 16 vCPUs (AMD EPYC).", "HSE06+SOC single point (34 atoms, 2×2×2 k-mesh): 1.7 min on 16 vCPUs (AMD EPYC).", "Together these used 55 vCPU-minutes."]}}